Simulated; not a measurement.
{"formula": "K6MnS4", "space_group": "P6_3mc", "property": "band gap", "method": {"name": "HSE06, without phonons or spin–orbit coupling", "program": "dft", "known_error": "In our tests on eight chalcogenides of divalent manganese, HSE06 missed the measured gap by 0.3 eV on average, and was about 1 eV too narrow in the one oxide."}, "notes": ["Excitations within a partly filled d shell can absorb light far below this gap.", "The remaining notes are on the crystal's structure and ground state.", "r²SCAN+rVV10 can choose the wrong magnetic order, or give one to a crystal that really has none."], "values": {"band_gap_eV": 2.78, "gap_type": "indirect, but nearly direct", "valence_top_at": "K", "conduction_bottom_at": "Γ", "least_direct_gap_eV": 2.8, "least_direct_gap_at": "Γ"}, "structure": {"cell": {"a": 9.815, "c": 7.583}, "sites": [["K", "6c", 0.1467, 0.8533, 0], ["K", "6c", 0.4717, 0.5283, 0.3199], ["Mn", "2b", "1/3", "2/3", 0.704], ["S", "2b", "1/3", "2/3", 0.0272], ["S", "6c", 0.196, 0.804, 0.6048]], "relaxed_in": "r²SCAN+rVV10", "starting_structure": "a measured one from the Crystallography Open Database"}, "ground_state": {"method": "r²SCAN+rVV10", "program": "dft", "energy_above_hull_meV_per_atom": 0, "band_gap_eV": 1.89, "magnetic_order": "antiferromagnetic"}, "run_times": {"this_property": ["HSE06 single point with band energies (22 atoms, 3×3×3 k-mesh, bands at 4 k-points, spin-polarised): 3.6 min on 16 vCPUs (AMD EPYC)."]}}